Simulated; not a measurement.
{"material": "amorphous SiO₂/largely crystalline HfO₂ with an oxide layer of 75% Ag and 25% C", "family": "dipole layers between amorphous silica and largely crystalline hafnia", "design": {"dopant": "C", "codopant": "Ag", "share": 75}, "added_cations_1e14_per_cm2": {"Ag": 5.44, "C": 1.81}, "method": "Learned potentials made this structure. NEP89 quenched the two films, and PET-MAD relaxed them, and then, with every mass set to 25 u, melted the middle of the stack at 5000 K, held it at 3200 K for 4.5 ps, cooled it to 1400 K in 9 ps and then to 100 K, and relaxed it. r²SCAN at 500 eV (PAW, Γ point, dipole correction) then relaxed it for up to 12 steps, towards 0.12 eV/Å. Atoms tagged 0 stayed where the potentials put them, and those tagged 2 moved as one body. The undoped stacks' and crystalline oxides' values were calculated beforehand in the DFT code, with the same PAW files. A threshold shift is the vacuum step of a blank, which is the same stack with a layer of HfO₂, less this stack's. In trials with C alone, no chain of bonds joined the silica to the hafnia in 12 of 16 cells. The shift of such a cell is that of two separate faces with the oxide between them, and not of a bonded gate stack. About half of the carbon was free CO₂.", "check_against_measurements": "This method missed its check: for six elements, differences between mean shifts were 0.32 V off, where 0.25 was allowed and predicting no change gives 0.44. That supports a large change's direction, and not its size. The other quantities are unchecked. No measured shift was compared for Ag. No measured shift was compared for C.", "limits": "There is no silicon channel, gate metal or fixed charge, and the layer was put at the interface by hand. The potentials have no explicit long-range electrostatics. PET-MAD's energies favour large dipoles more than r²SCAN's do, so it probably exaggerates differences between layers. The slab's free faces can set its gap. The melt's height is fixed by an assumed volume for each oxide, which the added thickness mostly repeats.", "note": "This is one small glass. Its step scatters from glass to glass by 0.6 to 1.2 V, depending on the layer, so only the mean of many is a prediction. A state's shares are as the DFT code divides it among the atoms, and another division would give other shares.", "zero_of_the_shifts": "The blank only adds HfO₂ to HfO₂, which should shift nothing, yet its vacuum step lies 0.26 ± 0.05 V from that of the stack with no layer, for an unknown cause. So the zero of these shifts is unsure by about that much, and those from the blank were mostly more negative than the measured ones.", "threshold_shift_of_all_cells_V": {"mean": -0.906, "standard_error": 0.093, "cells": 125, "mean_from_the_stack_with_no_layer": -0.631}, "r2SCAN": {"vacuum_step_hafnia_less_silica_eV": -0.472, "slab_gap_eV": 2.562, "highest_filled_state_shares": {"O": 0.57, "Si": 0.0, "Hf": 0.04, "C": 0.0, "Ag": 0.39}, "lowest_empty_state_shares": {"O": 0.44, "Si": 0.05, "Hf": 0.03, "C": 0.01, "Ag": 0.47}, "threshold_shift_V": -1.172, "largest_force_left_eV_per_angstrom": 0.119, "dopants": {"Ag": {"effective_coordination_number": 2.89, "oxygen_bond_angstrom": 2.249, "share_of_its_oxygens_on_Si": 0.47, "share_of_its_oxygens_on_Hf": 0.73}, "C": {"effective_coordination_number": 2.46, "oxygen_bond_angstrom": 1.221, "share_of_its_oxygens_on_Si": 0.0, "share_of_its_oxygens_on_Hf": 0.6}}, "Si_O_Si_bridges": 44, "oxygens_on_one_Si": 8, "O_O_bonds": 0}, "structure_from_the_learned_potentials": {"cell_angstrom": [10.5, 10.5, 29.0], "elements": "O O O O O O Si Si Si O O O Si O Si Si Si Si O O O O O Si O O O Si O O Si O O O Si O O O Si O O Si O O O O O Si Si O Si O O O O O Si O O Si O Si O Si Si Si O O Si O O O O Hf Hf O Hf Hf O O Hf O O O Hf O O O O O O O Hf O Hf O O O O O Hf Hf O O O Hf Hf Hf O Hf O Hf O O O Hf O Hf O O O O O Hf O O O O O Hf O O Hf O Hf O O O Hf O O Hf Hf O O C Ag C Ag Ag O O Ag O O O Ag O Ag", "tags": "110011000000110100011000011101011011011011000001000010111000010101010111122221121222212121222121212221222112111121121212212111122212111111112212111111111111111", "positions_angstrom": [[10.299, 5.565, 12.439], [3.615, 5.407, 10.684], [2.245, 6.961, 5.963], [9.739, 0.756, 5.177], [0.821, 1.186, 11.141], [7.32, 10.165, 9.802], [4.377, 3.445, 6.745], [8.325, 4.834, 6.525], [2.793, 5.748, 6.892], [3.972, 4.904, 6.112], [1.731, 2.239, 8.815], [9.006, 8.667, 5.504], [3.839, 4.08, 11.613], [1.062, 9.326, 12.374], [6.05, 4.673, 8.753], [7.52, 10.478, 11.377], [5.438, 9.182, 6.581], [8.047, 7.608, 6.302], [8.058, 1.578, 6.948], [2.851, 2.91, 11.043], [4.308, 7.937, 10.617], [2.16, 9.079, 7.714], [0.265, 2.458, 6.753], [9.608, 6.411, 8.536], [4.755, 3.789, 8.305], [6.901, 3.67, 9.693], [1.866, 0.372, 14.307], [0.202, 10.177, 11.274], [3.973, 8.956, 5.906], [8.315, 3.981, 11.73], [6.451, 1.424, 6.825], [7.177, 1.594, 11.591], [10.431, 2.166, 15.92], [10.213, 9.863, 7.384], [9.695, 4.769, 11.2], [0.263, 3.673, 10.576], [1.187, 9.284, 5.306], [5.695, 6.112, 9.356], [0.87, 3.251, 16.696], [9.506, 5.06, 7.638], [9.374, 5.896, 10.05], [2.272, 9.535, 13.487], [5.422, 9.258, 8.224], [1.712, 4.614, 7.363], [3.032, 2.526, 6.631], [6.487, 8.022, 6.175], [5.645, 2.652, 6.113], [4.169, 6.584, 9.672], [9.346, 2.083, 6.087], [3.34, 6.514, 8.204], [2.411, 8.58, 6.178], [6.914, 4.845, 7.372], [6.318, 9.526, 12.049], [8.411, 7.38, 7.91], [0.444, 9.454, 9.848], [9.103, 10.217, 11.708], [1.395, 2.516, 10.386], [0.404, 7.352, 8.307], [8.251, 6.157, 5.588], [1.647, 2.975, 7.386], [6.047, 0.08, 6.022], [4.755, 9.317, 11.463], [5.942, 1.275, 8.358], [6.988, 3.176, 11.218], [10.173, 9.781, 5.763], [5.838, 10.44, 9.2], [8.738, 3.546, 5.603], [4.708, 0.02, 10.358], [0.667, 8.96, 8.328], [1.83, 2.056, 17.367], [3.683, 9.607, 12.631], [3.331, 4.352, 13.108], [0.053, 9.941, 17.923], [2.062, 4.457, 22.291], [9.059, 4.45, 22.297], [0.31, 0.315, 21.999], [0.316, 7.04, 23.392], [5.539, 5.168, 18.05], [3.593, 8.151, 18.281], [7.313, 5.566, 22.012], [3.648, 8.103, 16.327], [7.313, 0.317, 22.006], [5.565, 5.896, 23.823], [0.295, 3.037, 21.808], [3.812, 1.787, 23.392], [5.724, 9.378, 20.242], [2.06, 0.647, 23.809], [1.75, 4.094, 15.647], [5.559, 3.085, 23.777], [1.955, 9.618, 20.182], [2.07, 8.34, 23.755], [3.829, 8.289, 21.804], [0.307, 1.788, 23.391], [9.326, 2.011, 19.357], [3.82, 7.042, 23.392], [3.463, 1.303, 19.342], [9.066, 8.337, 23.769], [5.484, 4.086, 20.03], [2.066, 5.9, 23.815], [2.054, 3.087, 23.758], [5.566, 9.702, 22.288], [7.606, 3.131, 19.503], [9.062, 0.642, 23.817], [3.815, 0.317, 21.997], [5.57, 8.338, 23.767], [7.376, 8.046, 19.664], [6.345, 10.234, 16.491], [5.565, 4.451, 22.3], [9.237, 7.102, 19.525], [8.681, 0.362, 18.531], [6.139, 6.67, 19.121], [3.829, 1.434, 17.21], [5.557, 0.642, 23.815], [9.005, 9.632, 20.137], [1.208, 6.939, 18.961], [7.31, 1.788, 23.399], [5.259, 8.845, 15.665], [9.061, 9.701, 22.29], [4.937, 10.433, 17.913], [9.068, 5.895, 23.821], [3.82, 3.038, 21.811], [4.526, 6.241, 16.598], [3.817, 5.564, 22.007], [0.877, 0.382, 16.239], [9.009, 4.481, 20.219], [7.414, 9.189, 17.984], [7.208, 4.241, 17.894], [9.053, 3.085, 23.775], [7.308, 3.035, 21.814], [2.064, 9.706, 22.284], [5.284, 1.378, 15.804], [0.312, 5.563, 22.006], [3.917, 9.606, 19.488], [7.697, 9.669, 14.802], [0.308, 8.554, 19.541], [4.182, 3.49, 17.829], [0.206, 4.229, 17.796], [5.458, 3.576, 11.819], [0.172, 5.326, 19.415], [7.0, 1.448, 18.57], [0.31, 8.288, 21.806], [7.318, 7.042, 23.399], [3.627, 3.224, 19.749], [7.319, 8.286, 21.809], [6.774, 6.54, 12.634], [8.707, 10.144, 15.376], [3.898, 5.184, 14.945], [6.948, 5.798, 13.504], [5.228, 2.59, 14.049], [0.415, 4.636, 14.166], [2.721, 10.21, 16.683], [9.909, 9.871, 15.11], [0.976, 1.662, 19.932], [2.431, 8.273, 14.525], [8.42, 0.498, 16.369], [1.99, 4.341, 20.108], [2.323, 2.447, 13.857], [7.088, 5.034, 14.372], [1.786, 6.643, 12.949]]}, "structure_after_r2SCAN": {"cell_angstrom": [10.5, 10.5, 29.0], "elements": "O O O O O O Si Si Si O O O Si O Si Si Si Si O O O O O Si O O O Si O O Si O O O Si O O O Si O O Si O O O O O Si Si O Si O O O O O Si O O Si O Si O Si Si Si O O Si O O O O Hf Hf O Hf Hf O O Hf O O O Hf O O O O O O O Hf O Hf O O O O O Hf Hf O O O Hf Hf Hf O Hf O Hf O O O Hf O Hf O O O O O Hf O O O O O Hf O O Hf O Hf O O O Hf O O Hf Hf O O C Ag C Ag Ag O O Ag O O O Ag O Ag", "tags": "110011000000110100011000011101011011011011000001000010111000010101010111122221121222212121222121212221222112111121121212212111122212111111112212111111111111111", "positions_angstrom": [[10.269, 5.571, 12.441], [3.62, 5.406, 10.648], [2.245, 6.961, 5.963], [9.739, 0.756, 5.177], [0.815, 1.203, 11.123], [7.323, 10.17, 9.793], [4.377, 3.445, 6.745], [8.325, 4.834, 6.525], [2.793, 5.748, 6.892], [3.972, 4.904, 6.112], [1.731, 2.239, 8.815], [9.006, 8.667, 5.504], [3.839, 4.101, 11.593], [1.069, 9.35, 12.35], [6.05, 4.673, 8.753], [7.525, 10.482, 11.371], [5.438, 9.182, 6.581], [8.047, 7.608, 6.302], [8.058, 1.578, 6.948], [2.845, 2.927, 11.042], [4.323, 7.941, 10.6], [2.16, 9.079, 7.714], [0.265, 2.458, 6.753], [9.608, 6.411, 8.536], [4.755, 3.789, 8.305], [6.909, 3.666, 9.674], [1.917, 0.445, 14.226], [0.202, 10.197, 11.26], [3.973, 8.956, 5.906], [8.308, 3.984, 11.718], [6.451, 1.424, 6.825], [7.172, 1.598, 11.569], [10.507, 2.257, 15.871], [10.213, 9.863, 7.384], [9.686, 4.774, 11.198], [0.265, 3.694, 10.565], [1.187, 9.284, 5.306], [5.703, 6.115, 9.348], [0.962, 3.329, 16.646], [9.506, 5.06, 7.638], [9.367, 5.902, 10.046], [2.283, 9.579, 13.445], [5.422, 9.258, 8.224], [1.712, 4.614, 7.363], [3.032, 2.526, 6.631], [6.487, 8.022, 6.175], [5.645, 2.652, 6.113], [4.177, 6.589, 9.664], [9.346, 2.083, 6.087], [3.34, 6.514, 8.204], [2.411, 8.58, 6.178], [6.914, 4.845, 7.372], [6.325, 9.525, 12.029], [8.411, 7.38, 7.91], [0.442, 9.466, 9.837], [9.108, 10.233, 11.683], [1.394, 2.533, 10.385], [0.404, 7.352, 8.307], [8.251, 6.157, 5.588], [1.647, 2.975, 7.386], [6.047, 0.08, 6.022], [4.768, 9.317, 11.449], [5.942, 1.275, 8.358], [6.986, 3.179, 11.202], [10.173, 9.781, 5.763], [5.841, 10.441, 9.198], [8.738, 3.546, 5.603], [4.71, 0.024, 10.349], [0.667, 8.96, 8.328], [1.914, 2.13, 17.314], [3.691, 9.605, 12.603], [3.346, 4.409, 13.079], [0.142, 10.016, 17.816], [2.175, 4.562, 22.189], [9.172, 4.555, 22.195], [0.423, 0.42, 21.897], [0.428, 7.145, 23.29], [5.65, 5.257, 17.975], [3.719, 8.259, 18.217], [7.426, 5.671, 21.91], [3.727, 8.183, 16.279], [7.426, 0.422, 21.904], [5.678, 6.001, 23.721], [0.408, 3.142, 21.706], [3.924, 1.892, 23.29], [5.842, 9.484, 20.138], [2.173, 0.752, 23.707], [1.858, 4.132, 15.575], [5.672, 3.19, 23.674], [2.058, 9.728, 20.079], [2.183, 8.445, 23.653], [3.942, 8.394, 21.702], [0.419, 1.893, 23.289], [9.449, 2.117, 19.238], [3.933, 7.147, 23.289], [3.575, 1.413, 19.26], [9.179, 8.442, 23.667], [5.589, 4.202, 19.924], [2.179, 6.005, 23.713], [2.167, 3.192, 23.656], [5.678, 9.807, 22.185], [7.723, 3.228, 19.414], [9.175, 0.747, 23.715], [3.928, 0.422, 21.895], [5.683, 8.443, 23.665], [7.482, 8.151, 19.574], [6.438, 10.301, 16.412], [5.678, 4.556, 22.198], [9.348, 7.214, 19.454], [8.782, 0.47, 18.435], [6.266, 6.769, 19.018], [3.93, 1.531, 17.121], [5.67, 0.747, 23.713], [9.107, 9.75, 20.037], [1.304, 7.061, 18.823], [7.422, 1.893, 23.297], [5.338, 8.909, 15.595], [9.174, 9.806, 22.188], [5.034, 10.546, 17.824], [9.181, 6.0, 23.719], [3.932, 3.143, 21.708], [4.593, 6.316, 16.515], [3.93, 5.669, 21.905], [0.96, 0.47, 16.179], [9.12, 4.585, 20.115], [7.514, 9.285, 17.882], [7.304, 4.327, 17.793], [9.166, 3.19, 23.673], [7.42, 3.14, 21.712], [2.176, 9.811, 22.182], [5.394, 1.471, 15.725], [0.425, 5.668, 21.904], [4.028, 9.728, 19.413], [7.775, 9.827, 14.651], [0.414, 8.656, 19.448], [4.288, 3.576, 17.734], [0.314, 4.342, 17.717], [5.46, 3.603, 11.79], [0.285, 5.445, 19.336], [7.096, 1.541, 18.511], [0.422, 8.392, 21.704], [7.431, 7.147, 23.296], [3.73, 3.329, 19.654], [7.432, 8.391, 21.707], [6.776, 6.618, 12.759], [8.781, 10.28, 15.255], [3.916, 5.287, 14.873], [6.997, 5.876, 13.62], [5.335, 2.796, 14.08], [0.392, 4.527, 14.121], [2.817, 10.311, 16.592], [9.985, 9.996, 14.997], [1.104, 1.784, 19.851], [2.412, 8.347, 14.518], [8.499, 0.596, 16.274], [2.101, 4.462, 20.008], [2.473, 2.477, 13.87], [7.196, 5.108, 14.476], [1.656, 6.683, 13.144]]}, "run_times": ["melt and quench of 2 cells with the learned potential PET-MAD, 64 runs (159 atoms): 2,135 to 7,452 s each on 4 vCPUs (AMD EPYC, Intel Xeon).", "r²SCAN relaxation, 126 runs (159 atoms): 114 to 886 s each on 16 vCPUs (AMD EPYC, Intel Xeon).", "HSE06 single point, 4 runs (159 atoms): 567 to 666 s each on 16 vCPUs (AMD EPYC, Intel Xeon)."]}